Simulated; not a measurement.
{"formula": "Yb3B5O12", "space_group": "Pmna", "property": "Bader charges", "method": {"name": "r²SCAN, with Bader's analysis of the density", "program": "our DFT code", "known_error": "In our tests on over 100 crystals, our DFT code's and VASP's mean charges of an element differed by 0.01 e in the median, and by about 0.3 e at most, in perchlorates, where our DFT code's match a calculation with all the electrons."}, "notes": ["Sites are numbered by element in the order of the structure's list, and are given only where an element's atoms differ by 0.05 e or more.", "A Bader charge is not an oxidation state: in a salt it's usually smaller, and in an alloy it also counts how the atoms share the space.", "Our own script averages the atoms' charges, and gives any maximum of the density on a bond between two like atoms of a non-metal or metalloid to those atoms.", "The values leave out spin–orbit coupling.", "The remaining notes are on the crystal's structure and ground state.", "The measured crystal that matches it was made under high pressure, and may be only metastable at normal pressure.", "r²SCAN binds trivalent Yb too weakly, by about 0.6 eV for each Yb atom beyond its usual error, and divalent YbCl₂ by 0.4, in our tests against measurement. It also puts Yb's filled 4f levels too high, which narrows the gap of a compound of divalent Yb or closes it.", "Beside the open 4f shell of trivalent Ce, Eu or Yb, the gap in r²SCAN usually opens at the 4f levels, and was 4 to 8 times too narrow in our tests on five oxides.", "With spin–orbit coupling a gap in r²SCAN is usually too narrow, so it needn't be nearer the real one than the gap without.", "r²SCAN can choose the wrong magnetic order, or give one to a crystal that really has none."], "caution": "The crystal's structure or ground state is in some doubt; see the notes after the results.", "structure": {"cell": {"a": 12.74, "b": 4.601, "c": 12.449}, "sites": [["Yb", "4e", 0.1321, 0, 0], ["Yb", "8i", 0.1358, 0.0017, 0.308], ["B", "4f", 0.3379, 0.5, 0], ["B", "4h", 0, 0.4562, 0.3739], ["B", "4h", 0, 0.4619, 0.1504], ["B", "8i", 0.2019, 0.4696, 0.8487], ["O", "4g", 0.25, 0.6555, 0.25], ["O", "4h", 0, 0.2398, 0.0718], ["O", "4h", 0, 0.2415, 0.6392], ["O", "4h", 0, 0.3051, 0.2626], ["O", "8i", 0.0957, 0.3351, 0.4265], ["O", "8i", 0.0948, 0.3437, 0.8546], ["O", "8i", 0.2047, 0.2209, 0.1512], ["O", "8i", 0.2335, 0.3112, 0.5647]], "relaxed_in": "r²SCAN", "starting_structure": "a calculated one from the Materials Project"}, "values": {"mean_charges_e": {"Yb": 2.2, "B": 2.43, "O": -1.56}, "charges_of_unlike_sites_e": {"O1": -1.59, "O2": -1.51, "O3": -1.5, "O4": -1.55, "O5": -1.58, "O6": -1.61, "O7": -1.53, "O8": -1.58}, "mean_basin_volumes_Å3": {"Yb": 11.7, "B": 1.2, "O": 11.8}}, "ground_state": {"method": "r²SCAN", "program": "our DFT code", "energy_above_hull_meV_per_atom": 0, "magnetic_order": "ferromagnetic", "kind_of_order_is_decided_in_this_method": false}, "notes_on_the_results": {"notes": ["The remaining notes are on the crystal's structure and ground state.", "The magnetic order is undecided, since the lowest states are too close to rank with confidence.", "The ground state's band edges weren't searched for again with spin–orbit coupling, so its gap with that may be too wide."]}, "run_times": {"this_property": ["Our DFT code, r²SCAN single point with Bader charges (80 atoms, 72 k-points, spin-polarised): 14 min on 16 vCPUs (Intel Xeon)."]}}